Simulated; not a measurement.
{"material": "amorphous Zr₀.₆La₀.₄O₁.₈ on Ga₂AsSb", "family": "amorphous insulators on silicon, germanium and other cubic channels", "design": {"channel": "Ga2AsSb", "host": "Zr", "guest": "La", "share": 0.4, "nitrogen": 0}, "what": "one periodic stack of amorphous Zr₀.₆La₀.₄O₁.₈ and Ga₂AsSb(001), with two interfaces", "formula": "Ga48La20Zr30As20O102Sb20", "method": "A stack is periodic, with two abrupt interfaces on Ga₂AsSb(001), and has no native oxide, interlayer, hydrogen or fixed charge. Both of the channel's faces end in Ga. The insulator has just enough extra anions to take the electrons of the faces' cut bonds. The channel is an unstrained, ordered cell of eight atoms, and not a random alloy. The insulator was melted and quenched between the faces by the learned potential PET-MAD, with every mass set to 25 u, under restraints that keep the channel whole, its back bonds free of anions, the anions apart and the film unpolarised. Then r²SCAN relaxed it for up to about eight steps at one k-point, with the channel's inner planes held, and lined up the two sides by the potentials at their atoms. The insulator's edges are medians over 6 cells of the glass alone, which PET-MAD quenched and r²SCAN relaxed. They are from PBE0 with 1/ε∞ of exact exchange, in one snapshot of PET-MAD's zero-point and 300 K vibrations. The channel's edges are HSE06's at r²SCAN's lattice, with the valence edge raised as spin–orbit coupling raises r²SCAN's. The code is our DFT code, but for the channel's lattice and spin–orbit shift and the glass's ε∞, which are VASP's.", "check_against_measurements": {"summary": "This method failed its check, against internal photoemission from one group on 12 channels and photoemission from seven groups on silicon. Between channels, a change in the insulator's conduction edge over the channel's valence edge was 0.68 eV off (root mean square), where 0.5 was allowed and predicting no change gives 0.70. A change of insulator was 0.69 eV off for electrons, against 0.64, and 0.87 for holes, against 0.92. Without silica, both were about twice as far off as predicting no change. Against internal photoemission, the conduction edges of insulators other than silica lay 0.5 eV too low on silicon, on average, and 0.5 eV too high on germanium. Barriers for holes were 0.7 eV too high on average, and Al₂O₃'s and HfO₂'s on silicon 0.9 to 2.3 eV too high. Nine of the alloy channels weren't compared, SiGe among them. The channel's gap, which the barrier for electrons subtracts, is unchecked, as are the density, the permittivity and the bonds.", "properties": {}}, "caveats": ["The potential feels no long-range field, and it sets where the ions near the interface end up, and so the interface's dipole. Melting eight pairs again in r²SCAN moved their mean barriers by up to 0.7 eV, and the standard errors leave that out.", "A stack has a gap if r²SCAN gives it over 0.3 eV at its one k-point. The others are averaged in, and the mean is unsound if they are the majority.", "By our own rule, a cell is partly crystallised if its cations' strongest Bragg peak is over half a perfect crystal's. Glassy ones have 0.15 to 0.4 of it, and some lie between.", "The hybrid's gaps of these glasses can miss those of real films by about 2 eV either way. Silica's is 9.9 eV against a measured 8.9 (Afanas'ev and Stesmans, 2000)."], "this_stack": {"electron_barrier_ev": 2.204, "hole_barrier_ev": 2.923, "r2scan_gap_at_one_k_point_ev": 1.22}, "mean_of_all_stacks": {"electron_barrier_ev": 2.282, "hole_barrier_ev": 2.845, "percent_with_a_gap": 90.0}, "partly_crystallised": false, "strongest_bragg_peak_of_the_cations": 0.219, "mean_atom_of_the_channel_faces": {"bonds_to_insulator_anions": 2.0, "bonds_to_insulator_cations": 0.0, "bonds_along_the_face": 0.0, "share_with_under_four_bonds": 0.0}, "largest_force_left_ev_angstrom": 0.047, "quench_ps": 13.8, "structure_from_learned_potential": {"lattice_angstrom": [[11.814, 0.0, 0.0], [0.0, 11.814, 0.0], [0.0, 0.0, 33.054]], "sites_fractional": [["Ga", 0.0319, 0.0151, 0.4484], ["Ga", 0.2149, 0.2393, 0.4359], ["Ga", 0.0532, 0.5009, 0.4472], ["Ga", 0.2453, 0.7187, 0.4534], ["Ga", 0.5371, 0.0129, 0.4504], ["Ga", 0.7459, 0.2188, 0.4439], ["Ga", 0.5393, 0.5165, 0.4512], ["Ga", 0.735, 0.7362, 0.4465], ["As", 0.1226, 0.375, 0.3937], ["Sb", 0.3796, 0.1176, 0.4054], ["As", 0.1366, 0.8672, 0.4085], ["Sb", 0.3861, 0.6185, 0.4037], ["As", 0.6343, 0.3705, 0.407], ["Sb", 0.8835, 0.1082, 0.3985], ["As", 0.6272, 0.8723, 0.4035], ["Sb", 0.8904, 0.6189, 0.4078], ["Ga", 0.0031, 0.2446, 0.3545], ["Ga", 0.2438, 0.9953, 0.3595], ["Ga", 0.012, 0.7517, 0.3603], ["Ga", 0.2474, 0.5057, 0.3557], ["Ga", 0.5096, 0.2521, 0.3601], ["Ga", 0.738, 0.9952, 0.3563], ["Ga", 0.5093, 0.7502, 0.3578], ["Ga", 0.7472, 0.4995, 0.3606], ["As", 0.125, 0.125, 0.3127], ["Sb", 0.375, 0.375, 0.3127], ["As", 0.125, 0.625, 0.3127], ["Sb", 0.375, 0.875, 0.3127], ["As", 0.625, 0.125, 0.3127], ["Sb", 0.875, 0.375, 0.3127], ["As", 0.625, 0.625, 0.3127], ["Sb", 0.875, 0.875, 0.3127], ["Ga", 0.0087, 0.0, 0.268], ["Ga", 0.2413, 0.25, 0.268], ["Ga", 0.0087, 0.5, 0.268], ["Ga", 0.2413, 0.75, 0.268], ["Ga", 0.5087, 0.0, 0.268], ["Ga", 0.7413, 0.25, 0.268], ["Ga", 0.5087, 0.5, 0.268], ["Ga", 0.7413, 0.75, 0.268], ["As", 0.125, 0.375, 0.2234], ["Sb", 0.375, 0.125, 0.2234], ["As", 0.125, 0.875, 0.2234], ["Sb", 0.375, 0.625, 0.2234], ["As", 0.625, 0.375, 0.2234], ["Sb", 0.875, 0.125, 0.2234], ["As", 0.625, 0.875, 0.2234], ["Sb", 0.875, 0.625, 0.2234], ["Ga", 0.0087, 0.25, 0.1787], ["Ga", 0.2413, 0.0, 0.1787], ["Ga", 0.0087, 0.75, 0.1787], ["Ga", 0.2413, 0.5, 0.1787], ["Ga", 0.5087, 0.25, 0.1787], ["Ga", 0.7413, 0.0, 0.1787], ["Ga", 0.5087, 0.75, 0.1787], ["Ga", 0.7413, 0.5, 0.1787], ["As", 0.125, 0.125, 0.134], ["Sb", 0.375, 0.375, 0.134], ["As", 0.125, 0.625, 0.134], ["Sb", 0.375, 0.875, 0.134], ["As", 0.625, 0.125, 0.134], ["Sb", 0.875, 0.375, 0.134], ["As", 0.625, 0.625, 0.134], ["Sb", 0.875, 0.875, 0.134], ["Ga", 0.0006, 0.0133, 0.09], ["Ga", 0.2435, 0.2525, 0.0891], ["Ga", 0.0078, 0.4999, 0.0875], ["Ga", 0.239, 0.753, 0.0906], ["Ga", 0.5109, 0.0016, 0.0886], ["Ga", 0.7468, 0.2466, 0.087], ["Ga", 0.5077, 0.4983, 0.0884], ["Ga", 0.7434, 0.7459, 0.0906], ["As", 0.142, 0.3931, 0.041], ["Sb", 0.3799, 0.1328, 0.0444], ["As", 0.1173, 0.8831, 0.0501], ["Sb", 0.3712, 0.6311, 0.0449], ["As", 0.6226, 0.3689, 0.0436], ["Sb", 0.8977, 0.1468, 0.0375], ["As", 0.6327, 0.8694, 0.0453], ["Sb", 0.8746, 0.6286, 0.0429], ["Ga", 0.0969, 0.2499, 0.9906], ["Ga", 0.2313, 0.0026, 0.0068], ["Ga", 0.0006, 0.7757, 0.0024], ["Ga", 0.2111, 0.566, 0.9928], ["Ga", 0.4745, 0.2901, 0.9946], ["Ga", 0.784, 0.9735, 0.0097], ["Ga", 0.5299, 0.7284, 0.0021], ["Ga", 0.7213, 0.5108, 0.0029], ["O", 0.5895, 0.7005, 0.7973], ["La", 0.9918, 0.8029, 0.8376], ["O", 0.0663, 0.3216, 0.9432], ["O", 0.5797, 0.1732, 0.8602], ["O", 0.1875, 0.7735, 0.8507], ["O", 0.3909, 0.582, 0.642], ["Zr", 0.2074, 0.6327, 0.8067], ["Zr", 0.9217, 0.5028, 0.8386], ["O", 0.7682, 0.4281, 0.8665], ["O", 0.3788, 0.9106, 0.7494], ["O", 0.6905, 0.2559, 0.5968], ["O", 0.8875, 0.6124, 0.656], ["O", 0.7437, 0.788, 0.9212], ["O", 0.4668, 0.4928, 0.5012], ["O", 0.114, 0.6898, 0.9752], ["Zr", 0.3248, 0.0819, 0.9274], ["Zr", 0.7991, 0.3856, 0.5872], ["Zr", 0.0214, 0.5023, 0.643], ["Zr", 0.3183, 0.564, 0.7025], ["O", 0.0841, 0.5684, 0.8438], ["O", 0.7604, 0.073, 0.7002], ["O", 0.3058, 0.1255, 0.7035], ["O", 0.6181, 0.7838, 0.6522], ["O", 0.8335, 0.8619, 0.7326], ["Zr", 0.9111, 0.8505, 0.5309], ["La", 0.4794, 0.563, 0.8299], ["O", 0.4815, 0.6023, 0.724], ["Zr", 0.0597, 0.2521, 0.6049], ["Zr", 0.3523, 0.2771, 0.6788], ["O", 0.1353, 0.087, 0.6154], ["O", 0.1944, 0.2674, 0.6531], ["O", 0.5079, 0.2038, 0.5438], ["O", 0.9186, 0.3628, 0.635], ["O", 0.6217, 0.0135, 0.6113], ["Zr", 0.4064, 0.8594, 0.5359], ["O", 0.1902, 0.5668, 0.7492], ["O", 0.4705, 0.1804, 0.9538], ["La", 0.0698, 0.108, 0.8693], ["O", 0.3339, 0.363, 0.5542], ["O", 0.1722, 0.2704, 0.8255], ["O", 0.0901, 0.9841, 0.7218], ["Zr", 0.0484, 0.5629, 0.5447], ["Zr", 0.1376, 0.1094, 0.6809], ["O", 0.3201, 0.7455, 0.7037], ["O", 0.4529, 0.7371, 0.9529], ["O", 0.1771, 0.5779, 0.4709], ["O", 0.0459, 0.7643, 0.6812], ["O", 0.8935, 0.5196, 0.5636], ["Zr", 0.9994, 0.256, 0.5092], ["O", 0.478, 0.9689, 0.4997], ["O", 0.294, 0.7831, 0.5997], ["O", 0.6072, 0.6035, 0.8932], ["Zr", 0.619, 0.346, 0.8716], ["O", 0.276, 0.318, 0.4787], ["O", 0.3195, 0.3984, 0.7184], ["Zr", 0.4586, 0.5532, 0.9338], ["Zr", 0.69, 0.8699, 0.5956], ["O", 0.1178, 0.7715, 0.77], ["O", 0.2278, 0.93, 0.6601], ["Zr", 0.1783, 0.9315, 0.6009], ["Zr", 0.3039, 0.4632, 0.5082], ["O", 0.4717, 0.999, 0.9123], ["Zr", 0.7375, 0.7615, 0.7742], ["O", 0.127, 0.2164, 0.5483], ["O", 0.7016, 0.4141, 0.5365], ["La", 0.1729, 0.4089, 0.8887], ["La", 0.2457, 0.7644, 0.921], ["O", 0.0027, 0.435, 0.7022], ["O", 0.5312, 0.9972, 0.6886], ["O", 0.9874, 0.3711, 0.8697], ["O", 0.0983, 0.159, 0.4644], ["O", 0.4438, 0.4273, 0.9731], ["O", 0.2321, 0.5702, 0.5515], ["O", 0.5435, 0.8033, 0.5681], ["O", 0.6426, 0.1181, 0.467], ["O", 0.714, 0.0286, 0.9625], ["La", 0.7214, 0.6088, 0.5369], ["O", 0.3646, 0.1058, 0.7931], ["La", 0.3656, 0.2594, 0.8329], ["O", 0.1816, 0.5554, 0.6624], ["O", 0.4741, 0.424, 0.8883], ["O", 0.6002, 0.0982, 0.7736], ["O", 0.7561, 0.9148, 0.808], ["O", 0.7808, 0.9562, 0.5529], ["La", 0.8739, 0.3119, 0.9249], ["O", 0.5023, 0.2281, 0.7154], ["O", 0.6166, 0.609, 0.9774], ["O", 0.2804, 0.9328, 0.96], ["La", 0.6272, 0.1732, 0.6562], ["O", 0.9184, 0.2577, 0.5641], ["O", 0.0963, 0.423, 0.5948], ["O", 0.7404, 0.3315, 0.6927], ["O", 0.8873, 0.634, 0.8793], ["O", 0.8989, 0.1132, 0.9086], ["O", 0.6433, 0.6219, 0.4685], ["O", 0.0046, 0.7045, 0.521], ["O", 0.6768, 0.2675, 0.9236], ["La", 0.3246, 0.1741, 0.5303], ["O", 0.3966, 0.6662, 0.8841], ["O", 0.2432, 0.0058, 0.88], ["Zr", 0.9102, 0.286, 0.6969], ["La", 0.9208, 0.0409, 0.7562], ["Zr", 0.7115, 0.9161, 0.6929], ["La", 0.1289, 0.3641, 0.7641], ["Zr", 0.7605, 0.6186, 0.9166], ["O", 0.9837, 0.9016, 0.8961], ["O", 0.0274, 0.9994, 0.8161], ["Zr", 0.8411, 0.9491, 0.9213], ["O", 0.8397, 0.2279, 0.4892], ["O", 0.0673, 0.6445, 0.6034], ["O", 0.7897, 0.7768, 0.4964], ["O", 0.4647, 0.29, 0.6355], ["O", 0.0325, 0.4241, 0.4983], ["Zr", 0.4671, 0.7549, 0.7526], ["O", 0.7573, 0.6338, 0.7292], ["Zr", 0.9371, 0.7627, 0.6291], ["O", 0.9795, 0.1691, 0.6576], ["O", 0.2943, 0.4845, 0.8231], ["O", 0.5645, 0.3724, 0.8131], ["O", 0.6812, 0.5049, 0.6097], ["La", 0.2988, 0.9221, 0.8171], ["Zr", 0.2522, 0.6195, 0.6091], ["O", 0.6106, 0.8327, 0.7355], ["La", 0.6672, 0.2833, 0.756], ["O", 0.3209, 0.7658, 0.4988], ["O", 0.818, 0.8775, 0.6446], ["O", 0.3591, 0.7138, 0.798], ["O", 0.0246, 0.8696, 0.5873], ["O", 0.271, 0.5544, 0.9399], ["O", 0.802, 0.4871, 0.9549], ["La", 0.5235, 0.3789, 0.5742], ["O", 0.8746, 0.6783, 0.7988], ["O", 0.3006, 0.9794, 0.5602], ["La", 0.6921, 0.1334, 0.539], ["O", 0.8525, 0.2289, 0.7545], ["La", 0.5532, 0.8156, 0.8961], ["O", 0.9588, 0.463, 0.7819], ["La", 0.6592, 0.5913, 0.6723], ["Zr", 0.6271, 0.0154, 0.8264], ["Zr", 0.6064, 0.1091, 0.9232], ["O", 0.8965, 0.886, 0.9797], ["La", 0.9535, 0.6197, 0.7339], ["O", 0.064, 0.2097, 0.7269], ["La", 0.4336, 0.8542, 0.6524], ["Zr", 0.4487, 0.072, 0.7393], ["O", 0.1822, 0.1269, 0.9737], ["O", 0.2829, 0.2276, 0.8968], ["Zr", 0.1648, 0.8332, 0.7141], ["O", 0.6931, 0.9872, 0.8851], ["O", 0.5014, 0.9115, 0.8324], ["O", 0.8214, 0.7459, 0.5805], ["O", 0.9839, 0.9675, 0.4976]]}, "structure_after_r2scan": {"lattice_angstrom": [[11.814, 0.0, 0.0], [0.0, 11.814, 0.0], [0.0, 0.0, 33.054]], "sites_fractional": [["Ga", 0.02, 0.0133, 0.4479], ["Ga", 0.2043, 0.2379, 0.436], ["Ga", 0.044, 0.5028, 0.4458], ["Ga", 0.2387, 0.7199, 0.4505], ["Ga", 0.5271, 0.0107, 0.4478], ["Ga", 0.736, 0.2205, 0.4422], ["Ga", 0.524, 0.5138, 0.4508], ["Ga", 0.7243, 0.734, 0.445], ["As", 0.1163, 0.3745, 0.393], ["Sb", 0.3704, 0.1184, 0.4052], ["As", 0.1296, 0.8678, 0.4079], ["Sb", 0.3806, 0.6193, 0.402], ["As", 0.6262, 0.3712, 0.4065], ["Sb", 0.8766, 0.1096, 0.3979], ["As", 0.6214, 0.8712, 0.4018], ["Sb", 0.8835, 0.6205, 0.4073], ["Ga", 0.0, 0.2417, 0.354], ["Ga", 0.2401, 0.9931, 0.3592], ["Ga", 0.009, 0.7498, 0.3599], ["Ga", 0.2445, 0.5027, 0.3556], ["Ga", 0.5064, 0.2499, 0.36], ["Ga", 0.7354, 0.993, 0.3557], ["Ga", 0.5069, 0.7478, 0.3568], ["Ga", 0.7437, 0.4978, 0.3605], ["As", 0.125, 0.125, 0.3127], ["Sb", 0.375, 0.375, 0.3127], ["As", 0.125, 0.625, 0.3127], ["Sb", 0.375, 0.875, 0.3127], ["As", 0.625, 0.125, 0.3127], ["Sb", 0.875, 0.375, 0.3127], ["As", 0.625, 0.625, 0.3127], ["Sb", 0.875, 0.875, 0.3127], ["Ga", 0.0087, 0.0, 0.268], ["Ga", 0.2413, 0.25, 0.268], ["Ga", 0.0087, 0.5, 0.268], ["Ga", 0.2413, 0.75, 0.268], ["Ga", 0.5087, 0.0, 0.268], ["Ga", 0.7413, 0.25, 0.268], ["Ga", 0.5087, 0.5, 0.268], ["Ga", 0.7413, 0.75, 0.268], ["As", 0.125, 0.375, 0.2234], ["Sb", 0.375, 0.125, 0.2234], ["As", 0.125, 0.875, 0.2234], ["Sb", 0.375, 0.625, 0.2234], ["As", 0.625, 0.375, 0.2234], ["Sb", 0.875, 0.125, 0.2234], ["As", 0.625, 0.875, 0.2234], ["Sb", 0.875, 0.625, 0.2234], ["Ga", 0.0087, 0.25, 0.1787], ["Ga", 0.2413, 0.0, 0.1787], ["Ga", 0.0087, 0.75, 0.1787], ["Ga", 0.2413, 0.5, 0.1787], ["Ga", 0.5087, 0.25, 0.1787], ["Ga", 0.7413, 0.0, 0.1787], ["Ga", 0.5087, 0.75, 0.1787], ["Ga", 0.7413, 0.5, 0.1787], ["As", 0.125, 0.125, 0.134], ["Sb", 0.375, 0.375, 0.134], ["As", 0.125, 0.625, 0.134], ["Sb", 0.375, 0.875, 0.134], ["As", 0.625, 0.125, 0.134], ["Sb", 0.875, 0.375, 0.134], ["As", 0.625, 0.625, 0.134], ["Sb", 0.875, 0.875, 0.134], ["Ga", 0.9993, 0.0153, 0.0903], ["Ga", 0.2425, 0.2531, 0.0887], ["Ga", 0.0065, 0.5014, 0.0874], ["Ga", 0.2371, 0.7544, 0.0908], ["Ga", 0.5083, 0.0043, 0.0888], ["Ga", 0.7445, 0.249, 0.0871], ["Ga", 0.505, 0.4986, 0.0885], ["Ga", 0.7413, 0.7475, 0.0906], ["As", 0.1386, 0.3953, 0.0411], ["Sb", 0.3756, 0.1311, 0.0431], ["As", 0.1138, 0.8836, 0.0503], ["Sb", 0.3648, 0.6295, 0.0452], ["As", 0.6164, 0.3679, 0.0436], ["Sb", 0.8946, 0.1476, 0.0379], ["As", 0.6283, 0.8723, 0.046], ["Sb", 0.8701, 0.6282, 0.0428], ["Ga", 0.0825, 0.2522, 0.9912], ["Ga", 0.2228, 0.0041, 0.0056], ["Ga", 0.9913, 0.7802, 0.0031], ["Ga", 0.202, 0.5685, 0.9933], ["Ga", 0.4651, 0.294, 0.9943], ["Ga", 0.7767, 0.9779, 0.0098], ["Ga", 0.5228, 0.7314, 0.0041], ["Ga", 0.714, 0.5111, 0.0039], ["O", 0.5656, 0.6932, 0.7948], ["La", 0.9712, 0.7982, 0.8373], ["O", 0.0496, 0.3259, 0.9447], ["O", 0.5569, 0.1699, 0.8601], ["O", 0.1696, 0.7759, 0.8497], ["O", 0.3537, 0.5431, 0.6413], ["Zr", 0.1842, 0.6272, 0.8062], ["Zr", 0.8955, 0.5048, 0.838], ["O", 0.7463, 0.4162, 0.859], ["O", 0.3663, 0.9037, 0.7458], ["O", 0.6697, 0.2459, 0.5922], ["O", 0.8607, 0.6078, 0.6548], ["O", 0.7275, 0.7991, 0.9249], ["O", 0.4475, 0.4955, 0.5004], ["O", 0.104, 0.6915, 0.9759], ["Zr", 0.3093, 0.0906, 0.9267], ["Zr", 0.7755, 0.3796, 0.5834], ["Zr", 0.9913, 0.4947, 0.643], ["Zr", 0.2894, 0.5514, 0.7017], ["O", 0.0562, 0.5801, 0.8434], ["O", 0.7446, 0.0685, 0.6953], ["O", 0.2877, 0.1153, 0.6992], ["O", 0.5888, 0.7829, 0.648], ["O", 0.8085, 0.8587, 0.732], ["Zr", 0.8922, 0.8492, 0.53], ["La", 0.4582, 0.5644, 0.8326], ["O", 0.4561, 0.594, 0.7199], ["Zr", 0.0396, 0.2474, 0.6036], ["Zr", 0.33, 0.2699, 0.6765], ["O", 0.1217, 0.0797, 0.6115], ["O", 0.1711, 0.2599, 0.6522], ["O", 0.4824, 0.2051, 0.54], ["O", 0.8921, 0.3543, 0.6332], ["O", 0.5823, 0.0048, 0.603], ["Zr", 0.4049, 0.8551, 0.533], ["O", 0.1657, 0.5535, 0.7503], ["O", 0.455, 0.1889, 0.9523], ["La", 0.0531, 0.1078, 0.8661], ["O", 0.3107, 0.3664, 0.5544], ["O", 0.1483, 0.2647, 0.8238], ["O", 0.0703, 0.9775, 0.7209], ["Zr", 0.0223, 0.5616, 0.544], ["Zr", 0.1172, 0.0983, 0.6774], ["O", 0.2933, 0.7358, 0.703], ["O", 0.4417, 0.7395, 0.9557], ["O", 0.1713, 0.5784, 0.4664], ["O", 0.0138, 0.7624, 0.6807], ["O", 0.8684, 0.5161, 0.5626], ["Zr", 0.983, 0.2582, 0.5072], ["O", 0.4828, 0.9662, 0.4993], ["O", 0.2714, 0.7688, 0.6041], ["O", 0.593, 0.6159, 0.8954], ["Zr", 0.599, 0.3415, 0.87], ["O", 0.2604, 0.3169, 0.4791], ["O", 0.2906, 0.3866, 0.7181], ["Zr", 0.4446, 0.5592, 0.9355], ["Zr", 0.6664, 0.8635, 0.5937], ["O", 0.0922, 0.7618, 0.7682], ["O", 0.2001, 0.9249, 0.659], ["Zr", 0.1622, 0.9211, 0.5986], ["Zr", 0.284, 0.4645, 0.5075], ["O", 0.4569, 0.0018, 0.9156], ["Zr", 0.7141, 0.755, 0.7728], ["O", 0.1072, 0.2156, 0.5472], ["O", 0.6746, 0.4174, 0.5352], ["La", 0.1547, 0.4118, 0.889], ["La", 0.2265, 0.7658, 0.9201], ["O", 0.9719, 0.4224, 0.7014], ["O", 0.5182, 0.9963, 0.687], ["O", 0.9694, 0.3785, 0.8703], ["O", 0.0864, 0.1571, 0.4637], ["O", 0.4364, 0.4352, 0.9758], ["O", 0.2039, 0.5696, 0.5499], ["O", 0.5427, 0.7778, 0.5595], ["O", 0.6322, 0.1172, 0.4627], ["O", 0.7038, 0.0352, 0.9632], ["La", 0.692, 0.6129, 0.5355], ["O", 0.3388, 0.1028, 0.7888], ["La", 0.3433, 0.2536, 0.8306], ["O", 0.146, 0.5586, 0.6649], ["O", 0.4673, 0.4336, 0.8908], ["O", 0.5779, 0.0943, 0.7732], ["O", 0.7306, 0.9056, 0.8076], ["O", 0.7633, 0.9534, 0.5527], ["La", 0.8584, 0.3149, 0.9236], ["O", 0.4808, 0.2244, 0.7132], ["O", 0.613, 0.616, 0.9796], ["O", 0.2576, 0.9373, 0.9566], ["La", 0.6041, 0.1658, 0.6523], ["O", 0.9027, 0.2621, 0.5616], ["O", 0.0776, 0.4204, 0.5966], ["O", 0.7139, 0.3209, 0.6904], ["O", 0.8583, 0.6336, 0.8796], ["O", 0.8874, 0.1164, 0.9077], ["O", 0.6304, 0.6196, 0.4655], ["O", 0.9822, 0.7001, 0.5184], ["O", 0.6618, 0.2684, 0.9222], ["La", 0.3, 0.1731, 0.5324], ["O", 0.3796, 0.6728, 0.8862], ["O", 0.2367, 0.0189, 0.876], ["Zr", 0.8827, 0.2714, 0.6936], ["La", 0.9015, 0.0345, 0.7546], ["Zr", 0.6904, 0.9114, 0.6915], ["La", 0.0996, 0.3521, 0.7616], ["Zr", 0.742, 0.6308, 0.9213], ["O", 0.9678, 0.9007, 0.8954], ["O", 0.0058, 0.9964, 0.8143], ["Zr", 0.8288, 0.9542, 0.9216], ["O", 0.8253, 0.2299, 0.4879], ["O", 0.0396, 0.638, 0.6029], ["O", 0.7701, 0.7784, 0.4951], ["O", 0.4392, 0.2711, 0.6318], ["O", 0.02, 0.4267, 0.4966], ["Zr", 0.4443, 0.7427, 0.7507], ["O", 0.7367, 0.6242, 0.7293], ["Zr", 0.9141, 0.7572, 0.6276], ["O", 0.9599, 0.1583, 0.6533], ["O", 0.2709, 0.4857, 0.8275], ["O", 0.5285, 0.3669, 0.813], ["O", 0.6559, 0.4915, 0.6111], ["La", 0.2807, 0.9182, 0.8152], ["Zr", 0.2231, 0.6056, 0.6095], ["O", 0.5873, 0.817, 0.7307], ["La", 0.6429, 0.282, 0.7545], ["O", 0.3137, 0.7702, 0.4957], ["O", 0.7912, 0.8715, 0.6427], ["O", 0.3364, 0.708, 0.7969], ["O", 0.0054, 0.8629, 0.5861], ["O", 0.2587, 0.5554, 0.9404], ["O", 0.7859, 0.487, 0.9543], ["La", 0.5003, 0.3765, 0.5736], ["O", 0.8501, 0.6728, 0.7984], ["O", 0.2931, 0.9656, 0.5602], ["La", 0.6583, 0.1188, 0.5361], ["O", 0.8277, 0.2224, 0.7529], ["La", 0.536, 0.8221, 0.899], ["O", 0.9399, 0.4589, 0.7824], ["La", 0.6394, 0.5865, 0.6711], ["Zr", 0.6081, 0.0126, 0.8264], ["Zr", 0.5926, 0.1107, 0.9235], ["O", 0.8898, 0.8921, 0.9799], ["La", 0.9328, 0.611, 0.7341], ["O", 0.0359, 0.1969, 0.7237], ["La", 0.4065, 0.857, 0.6563], ["Zr", 0.4292, 0.0693, 0.7376], ["O", 0.175, 0.1335, 0.9745], ["O", 0.2664, 0.2382, 0.897], ["Zr", 0.1373, 0.8246, 0.7124], ["O", 0.6798, 0.992, 0.8848], ["O", 0.4806, 0.912, 0.8339], ["O", 0.7995, 0.7417, 0.5788], ["O", 0.971, 0.961, 0.4962]]}, "definitions": "The barrier for holes is the channel's valence edge less the insulator's, and that for electrons is the insulator's conduction edge less the channel's. By our own rule, the glass's valence edge passes over one filled level for every 20 anions, which in oxides usually puts it 0.2 to 0.7 eV under the highest, and with nitrogen can put it further. Its conduction edge passes over up to as many empty levels that are spread over fewer than ten atoms.", "run_times": ["r²SCAN and HSE06 on the channel's crystal in our DFT code (8 atoms): 91 s on 16 vCPUs (AMD EPYC).", "melt, quench and vibrations of the glass with PET-MAD, 6 runs (98 atoms): 708 to 824 s each on 4 vCPUs (Intel Xeon).", "r²SCAN relaxation of the glass in our DFT code, 6 runs (98 atoms): 171 to 575 s each on 16 vCPUs (AMD EPYC, Intel Xeon).", "levels of the glass in our DFT code, once with HSE06 and twice with dielectric-dependent PBE0, 6 runs (98 atoms): 228 to 655 s each on 16 vCPUs (AMD EPYC, Intel Xeon).", "melt and quench of the insulator on the channel with PET-MAD, 10 runs (240 atoms): 626 to 1,362 s each on 16 vCPUs (AMD EPYC, Intel Xeon).", "r²SCAN relaxation of the stack in our DFT code, 10 runs (240 atoms): 309 to 673 s each on 16 vCPUs (AMD EPYC, Intel Xeon)."]}